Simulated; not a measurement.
{"formula": "MgPt2Zn2", "space_group": "P4/mbm", "property": "orbital make-up of the electronic states", "method": {"name": "r²SCAN, with Löwdin's projections of the states", "program": "our DFT code", "known_error": "In our tests on 61 crystals, our DFT code and VASP agreed within 0.05 eV on a centre and 1 point on a share nine times in ten, but another choice of orbitals often changes a share by 10 to 60% of itself, and typically moves a centre by 0.1 eV, or by 0.3 for an early metal's d and 0.7 for a metal's p."}, "notes": ["Our DFT code projects the states on free atoms' orbitals, made orthogonal by Löwdin's method, and our own script averages over energy, so counts and shares are approximate.", "A shell's centre is the mean energy of the middle 80% of its filled states, over all its element's atoms, and its marks are the means around their 10% and 90% points. Its count includes its share of the bonds, so a formally empty shell has one too.", "In our tests against measurement (in arXiv:1505.05245 and arXiv:2007.11150), r²SCAN put the d states of Zn and Cd 1.6 to 3.2 eV too high.", "Energies are from the Fermi level, and states are counted down to −12 eV, or −17 for Zn 3d. A shell may have gaps between its marks, so its centre is a mean and needn't be a level. Weight in a distant band can pull a mark far out, and the centre too.", "Densities of states are of both spins, and are converged to about 5%, except beside narrow peaks and in dips. Those at the Fermi level are averaged over about 0.1 eV, so beside a steep edge they take in its tail.", "These states are calculated without spin–orbit coupling, which would split Pt 5d."], "caution": "Some of these results are doubtful; see the notes after them.", "structure": {"cell": {"a": 7.307, "c": 2.863}, "sites": [["Mg", "2a", 0, 0, 0], ["Pt", "4h", 0.1753, 0.6753, 0.5], ["Zn", "4g", 0.3772, 0.8772, 0]], "relaxed_in": "r²SCAN", "starting_structure": "a calculated one from the Open Quantum Materials Database"}, "values": {"filled_shells": {"Pt 5d": {"electrons_per_atom": 9.4, "centre_eV": -3.44, "lower_mark_eV": -5.9, "upper_mark_eV": -2.0}, "Zn 3d": {"electrons_per_atom": 10.0, "centre_eV": -7.48, "lower_mark_eV": -8.0, "upper_mark_eV": -6.4}}, "states_at_the_fermi_level_per_eV_per_atom": 0.22, "mean_states_per_eV_per_atom_in_ranges_from_the_fermi_level": {"−1.5 to 0 eV": 0.25, "−0.3 to 0 eV": 0.24, "0 to 0.3 eV": 0.22, "0 to 1.5 eV": 0.27}, "shares_at_the_fermi_level_percent": {"Pt 5d": 24, "Zn 3d": 1, "the rest": 75}, "states_at_the_fermi_level_per_eV_per_atom_of_its_element": {"Pt 5d": 0.13, "Zn 3d": 0.007}}, "ground_state": {"method": "r²SCAN", "program": "our DFT code", "energy_above_hull_meV_per_atom": 25, "magnetic_order": "none"}, "notes_on_the_results": {"notes": ["Within 1.5 eV of the Fermi level the density of states, per eV and atom and averaged over about 0.1 eV, is highest (0.37) at +1.00 eV. Within 1.5 eV of the Fermi level it is lowest (0.21) at +0.65 eV.", "The rest of the states lies in shells that aren't named, such as most elements' outer s, or in no orbital, as between the atoms. At the Fermi level it is so large that the named shells are a poor description. Most metals' empty p shells aren't projected on, so their neighbours' counts and shares take in part of that weight."]}, "run_times": {"this_property": ["Our DFT code, r²SCAN single point with density of states (10 atoms, 300 k-points, 1,863-point k-mesh for the density of states): 14 s on 16 vCPUs (AMD EPYC)."]}}